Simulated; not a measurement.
{"formula": "Ti2MoCo", "space_group": "Fm-3m", "property": "magnetocrystalline anisotropy and orbital moments", "method": {"name": "r²SCAN with spin–orbit coupling, by second variation with a local stand-in for r²SCAN's exchange–correlation kernel in the spins' response", "program": "dft", "known_error": "We haven't tested its orbital moments against measurements."}, "notes": ["Orbital moments are means over a site's atoms, within atomic spheres, in second variation, and positive where parallel to the atom's spin.", "The finest k-mesh has 729 points, with 44 empty bands and a smearing of 0.1 eV.", "The remaining notes are on the crystal's structure and ground state.", "r²SCAN puts the magnetic metals Cr, Fe and Co too low in energy beside many of their compounds, so one that has been made can seem unstable, most of all where that element is among its competing phases."], "caution": "The crystal's structure or ground state is in some doubt; see the notes after the results.", "structure": {"cell": {"a": 6.098}, "sites": [["Ti", "8c", 0.25, 0.25, 0.25], ["Mo", "4a", 0, 0, 0], ["Co", "4b", 0.5, 0.5, 0.5]], "relaxed_in": "r²SCAN", "starting_structure": "a calculated one from the Open Quantum Materials Database"}, "values": {"anisotropy_constant_MJ_per_m3": null, "orbital_moments_μB": {"spins along a": {"Ti": -0.002, "Mo": 0.003, "Co": 0.016}}}, "ground_state": {"method": "r²SCAN", "program": "dft", "energy_above_hull_meV_per_atom": 66, "magnetic_order": "ferromagnetic", "kind_of_order_is_decided_in_this_method": false}, "notes_on_the_results": {"notes": ["Spin–orbit coupling is added to the collinear state by second variation. In r²SCAN the spin moments within atomic spheres are Ti −0.06, Mo 0.06, Co 0.24 μB.", "The crystal and its order are cubic, so to second order in the coupling no direction is favoured. The fourth-order constant that is left isn't calculated. In a metal it is usually some hundredths of a MJ/m³, but can be much more where an atom has a large orbital moment.", "The remaining notes are on the crystal's structure and ground state.", "The magnetic order is undecided, since the lowest states are too close to rank with confidence. DFT often gives a metal weak moments that the real one lacks, so this one's may not be real."]}, "run_times": {"this_property": ["r²SCAN single point with force-theorem magnetic anisotropy, 2 runs (4 atoms, 9×9×9 k-mesh, spin-polarised): 23 to 24 s each on 4 vCPUs (AMD EPYC)."]}}